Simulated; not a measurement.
{"series": "Al(CH3CH(CH2)CH3)2(CH3O)* → Al(CH3CH(CH2)CH3)2* + CH3O* (CH3CH(CH2)CH3 is isobutyl, C4H9), on the clean faces of conductors", "what_changes": "the face", "about": "These values are gathered from the members' own records, and the series may have further members that aren't given here. A pair of members is compared in the methods that have both. The methods disagree on it if two put it in opposite orders, each by more than any stated margin, and it's otherwise too close to tell if one is within that margin. Signs are counted likewise. A percentage is null where the mean size is within the margin. Agreement between methods doesn't show that they're right.", "quantities": [{"quantity": "the reaction's energy, in eV", "methods_and_checks": ["Plane-wave PAW DFT. rev-vdW-DF2 made the structures and vibrations, from starts that learned potentials proposed, and r²SCAN+rVV10, optB88-vdW and RPBE are single points on those structures. optB88-vdW is close kin to rev-vdW-DF2, so their agreement shows little, and RPBE has no dispersion, so it binds large fragments too weakly. A star marks what is adsorbed. Each fragment is alone in its cell on a clean face, where a film that grows is crowded and rough. Energies are electronic, with no zero-point energy unless they say so. Against 9 binding energies of H, O and small molecules on Ru, Rh and Ir, derived from measurements, the mean absolute error was 0.33 eV (29% of the mean size) in rev-vdW-DF2, 0.49 (43%) in r²SCAN+rVV10, 0.33 (29%) in optB88-vdW and 0.29 (25%) in RPBE. In rev-vdW-DF2, all of them were too strong. RPBE's error is mostly that of NH₃ and two alkanes, which it binds too weakly or not at all. In rev-vdW-DF2, 7 differences between them of over 0.2 eV (0.61 on average) were 25% off, and 100% had the right sign. So rev-vdW-DF2 missed our pass mark (0.2 eV and 25%, with differences under 50% off and 85% right in sign). Trends between faces are barely tested. No measured case had a halogen, a precursor or a large ligand, or was on Mo or a compound. In all 26 whole reactions that were checked against tabulated enthalpies (of metal halides, carbonyls and RuO₄), all four methods put the way from the gaseous precursor to the film too far uphill, by a mean 1.6 to 1.9 eV a molecule (47% to 57% of the mean size). Their spread doesn't show this error, and how it's shared among the steps is unknown."], "members": [{"member": "Al₃Ta(110)", "note": "Al(CH3CH(CH2)CH3)2(CH3O)* is 0.13 eV higher in rev-vdW-DF2 in the lowest pose found with no bond past the usual limit.", "rev-vdW-DF2": 0.61, "r²SCAN+rVV10": 0.71, "optB88-vdW": 0.63, "RPBE": 0.54}, {"member": "D0₂₃-ZrAl₃(110)", "rev-vdW-DF2": 0.07, "r²SCAN+rVV10": 0.14, "optB88-vdW": 0.14, "RPBE": -0.02}], "agreement": {"margin": 0.05, "all methods but RPBE": {"on_each_member's_sign": {"agree": 2, "disagree": 0}, "on_each_pair's_order": {"agree": 1, "disagree": 0}}, "all methods": {"on_each_member's_sign": {"agree": 1, "disagree": 0, "too_close_to_tell": 1}, "on_each_pair's_order": {"agree": 1, "disagree": 0}}, "r²SCAN+rVV10 against rev-vdW-DF2": {"on_each_member's_sign": {"agree": 2, "disagree": 0}, "on_each_pair's_order": {"agree": 1, "disagree": 0}, "mean_difference": 0.085, "mean_absolute_difference_as_percent_of_the_mean_size": 25.0, "mean_absolute_difference_in_changes_between_members_as_percent_of_their_mean_size": 5.6}, "optB88-vdW against rev-vdW-DF2": {"on_each_member's_sign": {"agree": 2, "disagree": 0}, "on_each_pair's_order": {"agree": 1, "disagree": 0}, "mean_difference": 0.045, "mean_absolute_difference_as_percent_of_the_mean_size": 13.2, "mean_absolute_difference_in_changes_between_members_as_percent_of_their_mean_size": 9.3}, "RPBE against rev-vdW-DF2": {"on_each_member's_sign": {"agree": 1, "disagree": 0, "too_close_to_tell": 1}, "on_each_pair's_order": {"agree": 1, "disagree": 0}, "mean_difference": -0.08, "mean_absolute_difference_as_percent_of_the_mean_size": 23.5, "mean_absolute_difference_in_changes_between_members_as_percent_of_their_mean_size": 3.7}}}, {"quantity": "the barrier, as the rise from the reactants to the highest of them, the top and the products, in eV", "methods_and_checks": ["Plane-wave PAW DFT. rev-vdW-DF2 made the structures and vibrations, from starts that learned potentials proposed, and r²SCAN+rVV10, optB88-vdW and RPBE are single points on those structures. optB88-vdW is close kin to rev-vdW-DF2, so their agreement shows little, and RPBE has no dispersion, so it binds large fragments too weakly. A star marks what is adsorbed. Each fragment is alone in its cell on a clean face, where a film that grows is crowded and rough. Energies are electronic, with no zero-point energy unless they say so. Against 15 barriers of small molecules on Ru, Rh, Ir and NiAl, derived from measurements (three are those of functionals that match molecular beams, one of them RPBE), the mean absolute error was 0.41 eV (46% of the mean size) in rev-vdW-DF2, 0.50 (55%) in r²SCAN+rVV10, 0.35 (39%) in optB88-vdW and 0.16 (18%) in RPBE. On average rev-vdW-DF2 put the 7 from the gas 0.56 eV (77%) too low, the 5 splittings on the surface 0.29 eV (31%) too low and the 3 recombinations 0.28 eV (22%) too high. In rev-vdW-DF2, 29 differences between them of over 0.2 eV (0.87 on average) were 58% off, and 86% had the right sign. So rev-vdW-DF2 missed our pass mark (0.2 eV and 25%, with differences under 50% off and 85% right in sign). RPBE met it. Trends between faces are barely tested. No measured case had a halogen, a precursor or a large ligand, or was on Mo or a silicide. In all 26 whole reactions that were checked against tabulated enthalpies (of metal halides, carbonyls and RuO₄), all four methods put the way from the gaseous precursor to the film too far uphill, by a mean 1.6 to 1.9 eV a molecule (47% to 57% of the mean size). Their spread doesn't show this error, and how it's shared among the steps is unknown."], "members": [{"member": "Al₃Ta(110)", "note": "Al(CH3CH(CH2)CH3)2(CH3O)* is 0.13 eV higher in rev-vdW-DF2 in the lowest pose found with no bond past the usual limit.", "r²SCAN+rVV10": 0.89, "optB88-vdW": 0.84, "RPBE": 0.78}, {"member": "D0₂₃-ZrAl₃(110)", "r²SCAN+rVV10": 0.83, "optB88-vdW": 0.74, "RPBE": 0.62}]}]}